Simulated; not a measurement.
{"formula": "Sn3BrF5", "space_group": "P2_1/c", "property": "infrared spectrum", "method": {"name": "r²SCAN, from the harmonic vibrations at Γ and the Born charges", "program": "dft", "known_error": "In our tests of r²SCAN on 200 measured infrared and Raman lines of 41 crystals, half of the frequencies were within 1.6% and nine in ten within 7%, soft ones worst, but no intensity was compared with a measurement."}, "notes": ["By symmetry, the optical modes are 27Ag + 27Bg, seen in Raman spectra alone; and 26Au + 25Bu, seen in infrared spectra alone.", "Only a few kinds of bond are examined in naming a mode's motion, so it may also stretch others.", "The lines are at their harmonic, transverse frequencies. Stability away from Γ wasn't calculated. Intensities are areas, averaged over directions and for a mole of the formula as it's written. A relative one has the largest as 100, and is null where symmetry forbids the line. Brackets give the direction of the field that is absorbed. Only the main shares of the kinetic energy are given.", "The values leave out spin–orbit coupling.", "The remaining notes are on the crystal's structure and ground state.", "The gap of a halide in r²SCAN is typically 25 to 35% too narrow, by our tests."], "caution": "Some of these results are doubtful; see the notes after them.", "structure": {"cell": {"a": 4.399, "b": 12.552, "c": 13.483, "beta": 109.01}, "sites": [["Sn", "4e", 0.0079, 0.1242, 0.1568], ["Sn", "4e", 0.4491, 0.1624, 0.8717], ["Sn", "4e", 0.5014, 0.6048, 0.8982], ["Br", "4e", 0.1424, 0.6167, 0.1238], ["F", "4e", 0.1021, 0.6219, 0.5123], ["F", "4e", 0.13, 0.163, 0.6551], ["F", "4e", 0.2838, 0.6082, 0.7273], ["F", "4e", 0.3671, 0.5053, 0.3783], ["F", "4e", 0.4181, 0.7211, 0.393]], "relaxed_in": "r²SCAN", "starting_structure": "a measured one from the Crystallography Open Database"}, "values": {"infrared_active_lines": 51, "strongest_line_cm-1": 310, "its_intensity_km_per_mol": 544, "total_intensity_km_per_mol": 3794, "highest_polar_longitudinal_frequency_cm-1": 477, "lines": [{"frequency_cm-1": 16, "symmetry": "Bg", "relative_intensity": null, "raman_active": true, "kinetic_energy": "Br 55%, Sn 26%, F 19%"}, {"frequency_cm-1": 20, "symmetry": "Au (∥ b)", "relative_intensity": 0, "raman_active": false, "kinetic_energy": "Br 48%, Sn 31%, F 22%"}, {"frequency_cm-1": 25, "symmetry": "Bu (⊥ b)", "relative_intensity": 0, "raman_active": false, "kinetic_energy": "Br 48%, Sn 32%, F 20%"}, {"frequency_cm-1": 26, "symmetry": "Ag", "relative_intensity": null, "raman_active": true, "kinetic_energy": "Sn 39%, Br 38%, F 23%"}, {"frequency_cm-1": 32, "symmetry": "Ag", "relative_intensity": null, "raman_active": true, "kinetic_energy": "Sn 83%"}, {"frequency_cm-1": 32, "symmetry": "Bu (⊥ b)", "relative_intensity": 0, "raman_active": false, "kinetic_energy": "Sn 85%"}, {"frequency_cm-1": 36, "symmetry": "Bg", "relative_intensity": null, "raman_active": true, "kinetic_energy": "Sn 68%, Br 19%"}, {"frequency_cm-1": 36, "symmetry": "Ag", "relative_intensity": null, "raman_active": true, "kinetic_energy": "Sn 79%"}, {"frequency_cm-1": 38, "symmetry": "Au (∥ b)", "relative_intensity": 0, "raman_active": false, "kinetic_energy": "Sn 78%"}, {"frequency_cm-1": 39, "symmetry": "Bg", "relative_intensity": null, "raman_active": true, "kinetic_energy": "Sn 74%, F 18%"}, {"frequency_cm-1": 44, "symmetry": "Au (∥ b)", "relative_intensity": 18, "raman_active": false, "kinetic_energy": "Sn 60%, Br 32%"}, {"frequency_cm-1": 45, "symmetry": "Bg", "relative_intensity": null, "raman_active": true, "kinetic_energy": "Sn 49%, Br 34%, F 17%"}, {"frequency_cm-1": 45, "symmetry": "Au (∥ b)", "relative_intensity": 5, "raman_active": false, "kinetic_energy": "Sn 74%, F 15%"}, {"frequency_cm-1": 49, "symmetry": "Ag", "relative_intensity": null, "raman_active": true, "kinetic_energy": "Sn 49%, Br 42%"}, {"frequency_cm-1": 49, "symmetry": "Bg", "relative_intensity": null, "raman_active": true, "kinetic_energy": "Sn 57%, Br 36%"}, {"frequency_cm-1": 51, "symmetry": "Bu (⊥ b)", "relative_intensity": 28, "raman_active": false, "kinetic_energy": "Br 61%, Sn 30%"}, {"frequency_cm-1": 52, "symmetry": "Ag", "relative_intensity": null, "raman_active": true, "kinetic_energy": "Sn 57%, Br 30%"}, {"frequency_cm-1": 52, "symmetry": "Bg", "relative_intensity": null, "raman_active": true, "kinetic_energy": "Sn 66%, F 21%"}, {"frequency_cm-1": 54, "symmetry": "Au (∥ b)", "relative_intensity": 1, "raman_active": false, "kinetic_energy": "Br 66%, Sn 25%"}, {"frequency_cm-1": 56, "symmetry": "Ag", "relative_intensity": null, "raman_active": true, "kinetic_energy": "Br 63%, Sn 28%"}, {"frequency_cm-1": 59, "symmetry": "Bu (⊥ b)", "relative_intensity": 6, "raman_active": false, "kinetic_energy": "Sn 67%, F 18%, Br 15%"}, {"frequency_cm-1": 61, "symmetry": "Au (∥ b)", "relative_intensity": 6, "raman_active": false, "kinetic_energy": "Sn 55%, Br 26%, F 18%"}, {"frequency_cm-1": 62, "symmetry": "Bg", "relative_intensity": null, "raman_active": true, "kinetic_energy": "Sn 48%, Br 45%"}, {"frequency_cm-1": 64, "symmetry": "Ag", "relative_intensity": null, "raman_active": true, "kinetic_energy": "Sn 73%, Br 17%"}, {"frequency_cm-1": 65, "symmetry": "Bu (⊥ b)", "relative_intensity": 3, "raman_active": false, "kinetic_energy": "Sn 45%, Br 45%"}, {"frequency_cm-1": 65, "symmetry": "Au (∥ b)", "relative_intensity": 4, "raman_active": false, "kinetic_energy": "Sn 41%, Br 40%, F 18%"}, {"frequency_cm-1": 72, "symmetry": "Ag", "relative_intensity": null, "raman_active": true, "kinetic_energy": "Br 53%, Sn 42%"}, {"frequency_cm-1": 75, "symmetry": "Bu (⊥ b)", "relative_intensity": 4, "raman_active": false, "kinetic_energy": "Br 72%, Sn 21%"}, {"frequency_cm-1": 76, "symmetry": "Bg", "relative_intensity": null, "raman_active": true, "kinetic_energy": "Sn 50%, Br 36%"}, {"frequency_cm-1": 78, "symmetry": "Ag", "relative_intensity": null, "raman_active": true, "kinetic_energy": "Sn 49%, F 25%, Br 25%"}, {"frequency_cm-1": 81, "symmetry": "Au (∥ b)", "relative_intensity": 0, "raman_active": false, "kinetic_energy": "Sn 64%, Br 18%, F 18%"}, {"frequency_cm-1": 82, "symmetry": "Bu (⊥ b)", "relative_intensity": 7, "raman_active": false, "kinetic_energy": "Sn 54%, F 45%"}, {"frequency_cm-1": 84, "symmetry": "Bg", "relative_intensity": null, "raman_active": true, "kinetic_energy": "Sn 60%, F 29%"}, {"frequency_cm-1": 86, "symmetry": "Ag", "relative_intensity": null, "raman_active": true, "kinetic_energy": "Sn 58%, F 39%"}, {"frequency_cm-1": 87, "symmetry": "Bu (⊥ b)", "relative_intensity": 6, "raman_active": false, "kinetic_energy": "Sn 68%, F 29%"}, {"frequency_cm-1": 87, "symmetry": "Au (∥ b)", "relative_intensity": 4, "raman_active": false, "kinetic_energy": "Sn 53%, F 36%"}, {"frequency_cm-1": 96, "symmetry": "Bg", "relative_intensity": null, "raman_active": true, "kinetic_energy": "Sn 73%, F 15%"}, {"frequency_cm-1": 97, "symmetry": "Bu (⊥ b)", "relative_intensity": 1, "raman_active": false, "kinetic_energy": "Sn 75%, F 24%"}, {"frequency_cm-1": 99, "symmetry": "Bg", "relative_intensity": null, "raman_active": true, "kinetic_energy": "Sn 51%, F 40%"}, {"frequency_cm-1": 100, "symmetry": "Ag", "relative_intensity": null, "raman_active": true, "kinetic_energy": "Sn 66%, F 29%"}, {"frequency_cm-1": 100, "symmetry": "Au (∥ b)", "relative_intensity": 0, "raman_active": false, "kinetic_energy": "Sn 67%, F 26%"}, {"frequency_cm-1": 106, "symmetry": "Ag", "relative_intensity": null, "raman_active": true, "kinetic_energy": "F 83%"}, {"frequency_cm-1": 108, "symmetry": "Bg", "relative_intensity": null, "raman_active": true, "kinetic_energy": "F 69%, Sn 30%"}, {"frequency_cm-1": 109, "symmetry": "Au (∥ b)", "relative_intensity": 3, "raman_active": false, "kinetic_energy": "F 73%, Sn 24%"}, {"frequency_cm-1": 112, "symmetry": "Bu (⊥ b)", "relative_intensity": 3, "raman_active": false, "kinetic_energy": "F 64%, Sn 33%"}, {"frequency_cm-1": 124, "symmetry": "Ag", "relative_intensity": null, "raman_active": true, "kinetic_energy": "Sn 70%, F 29%"}, {"frequency_cm-1": 127, "symmetry": "Bg", "relative_intensity": null, "raman_active": true, "kinetic_energy": "F 84%"}, {"frequency_cm-1": 136, "symmetry": "Bu (⊥ b)", "relative_intensity": 5, "raman_active": false, "kinetic_energy": "F 65%, Sn 32%"}, {"frequency_cm-1": 137, "symmetry": "Au (∥ b)", "relative_intensity": 2, "raman_active": false, "kinetic_energy": "F 53%, Sn 45%"}, {"frequency_cm-1": 147, "symmetry": "Bu (⊥ b)", "relative_intensity": 0, "raman_active": false, "kinetic_energy": "F 76%, Sn 23%"}, {"frequency_cm-1": 149, "symmetry": "Au (∥ b)", "relative_intensity": 4, "raman_active": false, "kinetic_energy": "F 74%, Sn 25%"}, {"frequency_cm-1": 150, "symmetry": "Ag", "relative_intensity": null, "raman_active": true, "kinetic_energy": "F 87%"}, {"frequency_cm-1": 153, "symmetry": "Bg", "relative_intensity": null, "raman_active": true, "kinetic_energy": "F 58%, Sn 36%"}, {"frequency_cm-1": 156, "symmetry": "Bu (⊥ b)", "relative_intensity": 12, "raman_active": false, "kinetic_energy": "F 75%, Sn 23%"}, {"frequency_cm-1": 157, "symmetry": "Bg", "relative_intensity": null, "raman_active": true, "kinetic_energy": "F 62%, Sn 37%"}, {"frequency_cm-1": 158, "symmetry": "Au (∥ b)", "relative_intensity": 0, "raman_active": false, "kinetic_energy": "F 66%, Sn 31%"}, {"frequency_cm-1": 163, "symmetry": "Ag", "relative_intensity": null, "raman_active": true, "kinetic_energy": "F 81%, Sn 18%"}, {"frequency_cm-1": 165, "symmetry": "Au (∥ b)", "relative_intensity": 14, "raman_active": false, "kinetic_energy": "F 82%, Sn 18%"}, {"frequency_cm-1": 165, "symmetry": "Ag", "relative_intensity": null, "raman_active": true, "kinetic_energy": "F 78%, Sn 22%"}, {"frequency_cm-1": 169, "symmetry": "Bu (⊥ b)", "relative_intensity": 12, "raman_active": false, "kinetic_energy": "F 73%, Sn 25%"}, {"frequency_cm-1": 181, "symmetry": "Bu (⊥ b)", "relative_intensity": 14, "raman_active": false, "kinetic_energy": "F 64%, Sn 35%"}, {"frequency_cm-1": 182, "symmetry": "Bg", "relative_intensity": null, "raman_active": true, "kinetic_energy": "F 83%"}, {"frequency_cm-1": 183, "symmetry": "Au (∥ b)", "relative_intensity": 0, "raman_active": false, "kinetic_energy": "F 88%"}, {"frequency_cm-1": 194, "symmetry": "Bg", "relative_intensity": null, "raman_active": true, "kinetic_energy": "F 78%, Sn 20%"}, {"frequency_cm-1": 197, "symmetry": "Ag", "relative_intensity": null, "raman_active": true, "kinetic_energy": "F 82%, Sn 18%"}, {"frequency_cm-1": 205, "symmetry": "Au (∥ b)", "relative_intensity": 0, "raman_active": false, "kinetic_energy": "F 67%, Sn 33%"}, {"frequency_cm-1": 205, "symmetry": "Ag", "relative_intensity": null, "raman_active": true, "kinetic_energy": "F 78%, Sn 20%"}, {"frequency_cm-1": 208, "symmetry": "Bu (⊥ b)", "relative_intensity": 19, "raman_active": false, "kinetic_energy": "F 84%, Sn 15%"}, {"frequency_cm-1": 215, "symmetry": "Bg", "relative_intensity": null, "raman_active": true, "kinetic_energy": "F 82%, Sn 18%"}, {"frequency_cm-1": 227, "symmetry": "Bu (⊥ b)", "relative_intensity": 3, "raman_active": false, "kinetic_energy": "F 74%, Sn 25%"}, {"frequency_cm-1": 229, "symmetry": "Au (∥ b)", "relative_intensity": 43, "raman_active": false, "kinetic_energy": "F 79%, Sn 20%"}, {"frequency_cm-1": 238, "symmetry": "Ag", "relative_intensity": null, "raman_active": true, "kinetic_energy": "F 81%, Sn 18%"}, {"frequency_cm-1": 240, "symmetry": "Bg", "relative_intensity": null, "raman_active": true, "kinetic_energy": "F 80%, Sn 19%"}, {"frequency_cm-1": 247, "symmetry": "Au (∥ b)", "relative_intensity": 2, "raman_active": false, "kinetic_energy": "F 84%, Sn 16%", "motion": "stretches Sn–F"}, {"frequency_cm-1": 251, "symmetry": "Bg", "relative_intensity": null, "raman_active": true, "kinetic_energy": "F 82%, Sn 18%"}, {"frequency_cm-1": 253, "symmetry": "Bu (⊥ b)", "relative_intensity": 28, "raman_active": false, "kinetic_energy": "F 88%", "motion": "stretches Sn–F"}, {"frequency_cm-1": 254, "symmetry": "Ag", "relative_intensity": null, "raman_active": true, "kinetic_energy": "F 86%", "motion": "stretches Sn–F"}, {"frequency_cm-1": 259, "symmetry": "Bu (⊥ b)", "relative_intensity": 21, "raman_active": false, "kinetic_energy": "F 79%, Sn 21%"}, {"frequency_cm-1": 263, "symmetry": "Au (∥ b)", "relative_intensity": 11, "raman_active": false, "kinetic_energy": "F 82%, Sn 18%"}, {"frequency_cm-1": 269, "symmetry": "Ag", "relative_intensity": null, "raman_active": true, "kinetic_energy": "F 80%, Sn 20%", "motion": "stretches Sn–F"}, {"frequency_cm-1": 281, "symmetry": "Bg", "relative_intensity": null, "raman_active": true, "kinetic_energy": "F 81%, Sn 19%"}, {"frequency_cm-1": 289, "symmetry": "Bu (⊥ b)", "relative_intensity": 65, "raman_active": false, "kinetic_energy": "F 88%", "motion": "stretches Sn–F"}, {"frequency_cm-1": 291, "symmetry": "Au (∥ b)", "relative_intensity": 17, "raman_active": false, "kinetic_energy": "F 86%", "motion": "stretches Sn–F"}, {"frequency_cm-1": 296, "symmetry": "Ag", "relative_intensity": null, "raman_active": true, "kinetic_energy": "F 80%, Sn 20%", "motion": "stretches Sn–F"}, {"frequency_cm-1": 297, "symmetry": "Bg", "relative_intensity": null, "raman_active": true, "kinetic_energy": "F 86%", "motion": "stretches Sn–F"}, {"frequency_cm-1": 310, "symmetry": "Bu (⊥ b)", "relative_intensity": 100, "raman_active": false, "kinetic_energy": "F 92%", "motion": "stretches Sn–F"}, {"frequency_cm-1": 311, "symmetry": "Au (∥ b)", "relative_intensity": 16, "raman_active": false, "kinetic_energy": "F 93%", "motion": "stretches Sn–F"}, {"frequency_cm-1": 313, "symmetry": "Ag", "relative_intensity": null, "raman_active": true, "kinetic_energy": "F 91%", "motion": "stretches Sn–F"}, {"frequency_cm-1": 320, "symmetry": "Bg", "relative_intensity": null, "raman_active": true, "kinetic_energy": "F 92%", "motion": "stretches Sn–F"}, {"frequency_cm-1": 330, "symmetry": "Ag", "relative_intensity": null, "raman_active": true, "kinetic_energy": "F 95%", "motion": "stretches Sn–F"}, {"frequency_cm-1": 331, "symmetry": "Bu (⊥ b)", "relative_intensity": 12, "raman_active": false, "kinetic_energy": "F 94%", "motion": "stretches Sn–F"}, {"frequency_cm-1": 336, "symmetry": "Au (∥ b)", "relative_intensity": 27, "raman_active": false, "kinetic_energy": "F 94%", "motion": "stretches Sn–F"}, {"frequency_cm-1": 341, "symmetry": "Ag", "relative_intensity": null, "raman_active": true, "kinetic_energy": "F 94%", "motion": "stretches Sn–F"}, {"frequency_cm-1": 343, "symmetry": "Bg", "relative_intensity": null, "raman_active": true, "kinetic_energy": "F 92%", "motion": "stretches Sn–F"}, {"frequency_cm-1": 345, "symmetry": "Au (∥ b)", "relative_intensity": 27, "raman_active": false, "kinetic_energy": "F 95%", "motion": "stretches Sn–F"}, {"frequency_cm-1": 356, "symmetry": "Bg", "relative_intensity": null, "raman_active": true, "kinetic_energy": "F 91%", "motion": "stretches Sn–F"}, {"frequency_cm-1": 356, "symmetry": "Bu (⊥ b)", "relative_intensity": 17, "raman_active": false, "kinetic_energy": "F 94%", "motion": "stretches Sn–F"}, {"frequency_cm-1": 366, "symmetry": "Bg", "relative_intensity": null, "raman_active": true, "kinetic_energy": "F 94%", "motion": "stretches Sn–F"}, {"frequency_cm-1": 381, "symmetry": "Bu (⊥ b)", "relative_intensity": 33, "raman_active": false, "kinetic_energy": "F 93%", "motion": "stretches Sn–F"}, {"frequency_cm-1": 388, "symmetry": "Ag", "relative_intensity": null, "raman_active": true, "kinetic_energy": "F 91%", "motion": "stretches Sn–F"}, {"frequency_cm-1": 402, "symmetry": "Au (∥ b)", "relative_intensity": 25, "raman_active": false, "kinetic_energy": "F 94%", "motion": "stretches Sn–F"}, {"frequency_cm-1": 407, "symmetry": "Ag", "relative_intensity": null, "raman_active": true, "kinetic_energy": "F 94%", "motion": "stretches Sn–F"}, {"frequency_cm-1": 423, "symmetry": "Au (∥ b)", "relative_intensity": 40, "raman_active": false, "kinetic_energy": "F 90%", "motion": "stretches Sn–F"}, {"frequency_cm-1": 439, "symmetry": "Bu (⊥ b)", "relative_intensity": 28, "raman_active": false, "kinetic_energy": "F 91%", "motion": "stretches Sn–F"}, {"frequency_cm-1": 477, "symmetry": "Bg", "relative_intensity": null, "raman_active": true, "kinetic_energy": "F 89%", "motion": "stretches Sn–F"}]}, "ground_state": {"method": "r²SCAN", "program": "dft", "energy_above_hull_meV_per_atom": 9, "magnetic_order": "none"}, "notes_on_the_results": {"notes": ["The Born charges, as means over directions and each element's atoms, are 3.31 for Sn, −1.74 for Br and −1.64 for F. A line's dipole needn't follow from the mean Born charges, since their principal values run from 2.76 to 3.99 for Sn and from −3.47 to −0.59 for F.", "The lowest vibration at Γ, at 16 cm⁻¹, is too near zero to tell whether the crystal would distort."]}, "run_times": {"this_property": ["r²SCAN DFPT Γ-point phonons, permittivity and Born charges with their ground state (36 atoms, 12 k-points, further k-points of its own for the field's response): 5.0 min on 16 vCPUs (Intel Xeon).", "r²SCAN DFPT Γ-point phonons with their ground state (36 atoms, 48 k-points): 11 min on 16 vCPUs (Intel Xeon).", "Together these used 4.3 vCPU-hours."]}}